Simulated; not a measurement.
{"formula": "Ta2NbW2Mo4", "space_group": "C2/m", "property": "relaxed structure and formation energy", "method": {"name": "r²SCAN", "program": "dft", "known_error": "On alloys and other crystals with few anions or none in our tests, it missed measured formation enthalpies by 0.05 eV per atom and volumes by 1.5% on average. Its competing phases and elements may have used any of our builds. Put on one zero, their energies agreed within 0.13 meV per atom in nine of ten, but about one magnetic run in fifty ended in another state."}, "notes": ["A learned potential took the relaxation's first steps, and DFT finished it. No distortion of lower symmetry was looked for, except any that an order of spins or orbitals brings, so the crystal may be unstable against one.", "The values with spin–orbit coupling rest on a further run, with no atom moved. All the others leave it out.", "The hull is built from a list of measured and predicted phases of these elements, in the same method. Most of those were relaxed by a learned potential and then loosely by DFT, which in a few left the potential's cell as it was.", "In our tests the cohesive energies of 22 transition metals missed by 0.4 eV per atom on average, and a compound carries its elements' errors in proportion.", "The states at the Fermi level are averaged over about 0.1 eV.", "A label such as Mo1 counts that element's sites, in the structure's order.", "The formation energy is relative to bcc Ta, bcc Nb, bcc W and bcc Mo.", "Our list of phases has no other structure of this formula, so none was compared."], "structure": {"cell": {"a": 13.633, "b": 3.193, "c": 7.144, "beta": 108.5}, "sites": [["Ta", "4i", 0.1102, 0, 0.6643], ["Nb", "2a", 0, 0, 0], ["W", "4i", 0.3292, 0, 0.9958], ["Mo", "4i", 0.2199, 0, 0.3336], ["Mo", "4i", 0.442, 0, 0.6682]], "relaxed_in": "r²SCAN", "before_relaxation": {"source": "a calculated one from the Alexandria database", "space_group": "C2/m", "cell": {"a": 13.705, "b": 3.209, "c": 7.168, "beta": 108.55}, "sites": [["Ta", "4i", 0.1103, 0, 0.664], ["Nb", "2a", 0, 0, 0], ["W", "4i", 0.3295, 0, 0.9961], ["Mo", "4i", 0.22, 0, 0.3332], ["Mo", "4i", 0.4421, 0, 0.6677]]}}, "values": {"formation_energy_eV_per_atom": -0.137, "energy_above_hull_meV_per_atom": 16, "cohesive_energy_eV_per_atom": 6.89, "band_gap_eV": 0.0, "states_at_fermi_level_per_eV_per_atom": 0.41, "unenhanced_sommerfeld_coefficient_mJ_per_K2_per_mol_of_atoms": 0.98, "density_g_per_cm3": 13.58, "volume_Å3_per_atom": 16.39, "magnetic_order": "none", "formation_energy_with_spin_orbit_eV_per_atom": -0.135, "band_gap_with_spin_orbit_eV": 0.0, "states_at_fermi_level_with_spin_orbit_per_eV_per_atom": 0.41, "dimensions_of_bonding": 3, "is_polar": false, "nearest_neighbours_Å": {"W–W": 2.7, "Mo–Mo": 2.72, "Nb–Mo": 2.76, "Ta–Mo": 2.76}, "neighbours": {"Ta": "7 Mo (6 at 2.76 to 2.81 and 1 at 3.17 Å), 3 W (2 at 2.80 and 1 at 3.17 Å), 3 Ta (1 at 3.17 and 2 at 3.19 Å) and 1 Nb at 3.21 Å", "Nb": "6 Mo (4 at 2.76 and 2 at 3.18 Å), 4 W at 2.82 Å, 2 Nb at 3.19 Å and 2 Ta at 3.21 Å", "W": "4 W (2 at 2.70 and 2 at 3.19 Å), 5 Mo (2 at 2.75 and 3 at 3.18 to 3.28 Å), 3 Ta (2 at 2.80 and 1 at 3.17 Å) and 2 Nb at 2.82 Å", "Mo1": "7 Mo (4 at 2.72 to 2.76 and 3 at 3.19 to 3.21 Å), 3 W (2 at 2.75 and 1 at 3.21 Å), 3 Ta (2 at 2.81 and 1 at 3.17 Å) and 1 Nb at 3.18 Å", "Mo2": "6 Mo (2 at 2.72 and 4 at 3.19 to 3.27 Å), 2 Nb at 2.76 Å, 4 Ta (2 at 2.76 and 2 at 2.80 Å) and 2 W at 3.18 and 3.28 Å"}, "lowest_mixture_of_other_formulas": [{"formula": "Ta3W2Mo3", "space_group": "Immm", "share_of_atoms": 0.474, "formation_energy_eV_per_atom": -0.181, "structure_is_by_analogy": true}, {"formula": "NbWMo2", "space_group": "Fm-3m", "share_of_atoms": 0.356, "formation_energy_eV_per_atom": -0.107, "structure_is_from": "OQMD"}, {"formula": "Ta2Mo3", "space_group": "I4/mmm", "share_of_atoms": 0.111, "formation_energy_eV_per_atom": -0.199, "structure_is_from": "Alexandria"}, {"formula": "Nb3W2Mo3", "space_group": "Immm", "share_of_atoms": 0.059, "formation_energy_eV_per_atom": -0.117, "structure_is_by_analogy": true}], "energy_above_that_mixture_meV_per_atom": 16}, "notes_on_the_results": {"notes": ["No lower state came from starting with parallel spins."]}, "run_times": {"relaxation_and_ground_state": ["The learned potential PET-MAD, first guess at the structure, which DFT may not use (9 atoms): 15 s on 4 vCPUs (AMD EPYC).", "r²SCAN single point, 2 runs (9 atoms): 20 s (225 k-points, light settings) and 23 s (80 k-points, spin-polarised) on 4 vCPUs (Intel Xeon).", "r²SCAN single point, 3 runs (9 atoms): from 8 s to 10 s (both of those: 225 k-points, spin-polarised, light settings) on 16 vCPUs (AMD EPYC), summing to 27 s.", "r²SCAN relaxation, 2 runs (9 atoms): 19 s (288 k-points, 9 steps) and 21 s (648 k-points, 6 steps) on 16 vCPUs (AMD EPYC).", "r²SCAN single point with band energies (9 atoms, 384 k-points, bands at 424 k-points): 12 s on 16 vCPUs (AMD EPYC).", "r²SCAN single point with density of states (9 atoms, 135 k-points, 1,080-point k-mesh for the density of states): 9 s on 16 vCPUs (AMD EPYC).", "r²SCAN+SOC single point with density of states (9 atoms, 135 k-points, 1,080-point k-mesh for the density of states): 35 s on 16 vCPUs (AMD EPYC).", "Together these used 37 vCPU-minutes."]}}